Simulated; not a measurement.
{"material": "amorphous Ti₀.₆Si₀.₄O₂ on SiGe", "family": "amorphous insulators on silicon, germanium and other cubic channels", "design": {"channel": "SiGe", "host": "Ti", "guest": "Si", "share": 0.4, "nitrogen": 0}, "what": "one periodic stack of amorphous Ti₀.₆Si₀.₄O₂ and SiGe(001), with two interfaces", "formula": "Ti25Ge44O100Si61", "method": "A stack is periodic, with two abrupt interfaces on SiGe(001), and has no native oxide, interlayer, hydrogen or fixed charge. The insulator has just enough extra anions to take the electrons of the faces' cut bonds. The channel is an unstrained, ordered cell of eight atoms, and not a random alloy. The insulator was melted and quenched between the faces by the learned potential PET-MAD, with every mass set to 25 u, under restraints that keep the channel whole, its back bonds free of anions, the anions apart and the film unpolarised. Then r²SCAN relaxed it for up to about eight steps at one k-point, with the channel's inner planes held, and lined up the two sides by the potentials at their atoms. The insulator's edges are medians over 6 cells of the glass alone, which PET-MAD quenched and r²SCAN relaxed. They are from PBE0 with 1/ε∞ of exact exchange, in one snapshot of PET-MAD's zero-point and 300 K vibrations. The channel's edges are HSE06's at r²SCAN's lattice, with the valence edge raised as spin–orbit coupling raises r²SCAN's. The code is our DFT code, but for the channel's lattice and spin–orbit shift and the glass's ε∞, which are VASP's.", "check_against_measurements": {"summary": "This method failed its check, against internal photoemission from one group on 12 channels and photoemission from seven groups on silicon. Between channels, a change in the insulator's conduction edge over the channel's valence edge was 0.68 eV off (root mean square), where 0.5 was allowed and predicting no change gives 0.70. A change of insulator was 0.69 eV off for electrons, against 0.64, and 0.87 for holes, against 0.92. Without silica, both were about twice as far off as predicting no change. Against internal photoemission, the conduction edges of insulators other than silica lay 0.5 eV too low on silicon, on average, and 0.5 eV too high on germanium. Barriers for holes were 0.7 eV too high on average, and Al₂O₃'s and HfO₂'s on silicon 0.9 to 2.3 eV too high. Nine of the alloy channels weren't compared, SiGe among them. The channel's gap, which the barrier for electrons subtracts, is unchecked, as are the density, the permittivity and the bonds.", "properties": {}}, "caveats": ["The potential feels no long-range field, and it sets where the ions near the interface end up, and so the interface's dipole. Melting eight pairs again in r²SCAN moved their mean barriers by up to 0.7 eV, and the standard errors leave that out.", "A stack has a gap if r²SCAN gives it over 0.3 eV at its one k-point. The others are averaged in, and the mean is unsound if they are the majority.", "By our own rule, a cell is partly crystallised if its cations' strongest Bragg peak is over half a perfect crystal's. Glassy ones have 0.15 to 0.4 of it, and some lie between.", "The hybrid's gaps of these glasses can miss those of real films by about 2 eV either way. Silica's is 9.9 eV against a measured 8.9 (Afanas'ev and Stesmans, 2000)."], "this_stack": {"electron_barrier_ev": 1.412, "hole_barrier_ev": 3.826, "r2scan_gap_at_one_k_point_ev": 0.722}, "mean_of_all_stacks": {"electron_barrier_ev": 1.053, "hole_barrier_ev": 4.185, "percent_with_a_gap": 60.0}, "partly_crystallised": false, "strongest_bragg_peak_of_the_cations": 0.173, "mean_atom_of_the_channel_faces": {"bonds_to_insulator_anions": 1.938, "bonds_to_insulator_cations": 0.0, "bonds_along_the_face": 0.0, "share_with_under_four_bonds": 0.125}, "largest_force_left_ev_angstrom": 0.079, "quench_ps": 13.8, "structure_from_learned_potential": {"lattice_angstrom": [[11.106, 0.0, 0.0], [0.0, 11.106, 0.0], [0.0, 0.0, 32.724]], "sites_fractional": [["Si", 0.0425, 0.012, 0.426], ["Ge", 0.2274, 0.2469, 0.4212], ["Si", 0.0315, 0.516, 0.4174], ["Ge", 0.2521, 0.7108, 0.4173], ["Si", 0.5309, 0.0337, 0.4267], ["Ge", 0.7402, 0.2391, 0.4136], ["Si", 0.5833, 0.5051, 0.452], ["Ge", 0.7552, 0.7406, 0.4261], ["Si", 0.1247, 0.3781, 0.3743], ["Ge", 0.3858, 0.1324, 0.3846], ["Si", 0.1356, 0.8704, 0.3822], ["Ge", 0.406, 0.596, 0.3798], ["Si", 0.6094, 0.3992, 0.3872], ["Ge", 0.8928, 0.113, 0.3824], ["Si", 0.6222, 0.8772, 0.3862], ["Ge", 0.8865, 0.6279, 0.3808], ["Si", 0.001, 0.2476, 0.3379], ["Ge", 0.2545, 0.0046, 0.3408], ["Si", 0.0074, 0.7548, 0.3391], ["Ge", 0.2546, 0.5049, 0.3366], ["Si", 0.5048, 0.2585, 0.3417], ["Ge", 0.7466, 0.9975, 0.341], ["Si", 0.5046, 0.7509, 0.3407], ["Ge", 0.7476, 0.5041, 0.3414], ["Si", 0.1223, 0.125, 0.297], ["Ge", 0.3778, 0.375, 0.297], ["Si", 0.1223, 0.625, 0.297], ["Ge", 0.3778, 0.875, 0.297], ["Si", 0.6223, 0.125, 0.297], ["Ge", 0.8778, 0.375, 0.297], ["Si", 0.6223, 0.625, 0.297], ["Ge", 0.8778, 0.875, 0.297], ["Si", 0.0027, 0.0, 0.2545], ["Ge", 0.2472, 0.25, 0.2545], ["Si", 0.0027, 0.5, 0.2545], ["Ge", 0.2472, 0.75, 0.2545], ["Si", 0.5027, 0.0, 0.2545], ["Ge", 0.7472, 0.25, 0.2545], ["Si", 0.5027, 0.5, 0.2545], ["Ge", 0.7472, 0.75, 0.2545], ["Si", 0.1223, 0.375, 0.2121], ["Ge", 0.3778, 0.125, 0.2121], ["Si", 0.1223, 0.875, 0.2121], ["Ge", 0.3778, 0.625, 0.2121], ["Si", 0.6223, 0.375, 0.2121], ["Ge", 0.8778, 0.125, 0.2121], ["Si", 0.6223, 0.875, 0.2121], ["Ge", 0.8778, 0.625, 0.2121], ["Si", 0.0027, 0.25, 0.1697], ["Ge", 0.2472, 0.0, 0.1697], ["Si", 0.0027, 0.75, 0.1697], ["Ge", 0.2472, 0.5, 0.1697], ["Si", 0.5027, 0.25, 0.1697], ["Ge", 0.7472, 0.0, 0.1697], ["Si", 0.5027, 0.75, 0.1697], ["Ge", 0.7472, 0.5, 0.1697], ["Si", 0.1223, 0.125, 0.1273], ["Ge", 0.3778, 0.375, 0.1273], ["Si", 0.1223, 0.625, 0.1273], ["Ge", 0.3778, 0.875, 0.1273], ["Si", 0.6223, 0.125, 0.1273], ["Ge", 0.8778, 0.375, 0.1273], ["Si", 0.6223, 0.625, 0.1273], ["Ge", 0.8778, 0.875, 0.1273], ["Si", 0.995, 0.0052, 0.0851], ["Ge", 0.2497, 0.2478, 0.0871], ["Si", 0.0005, 0.5029, 0.0854], ["Ge", 0.2452, 0.7482, 0.0828], ["Si", 0.5024, 0.001, 0.0834], ["Ge", 0.7448, 0.2517, 0.082], ["Si", 0.4993, 0.5022, 0.0842], ["Ge", 0.7369, 0.76, 0.0864], ["Si", 0.1217, 0.3694, 0.0472], ["Ge", 0.3833, 0.134, 0.0431], ["Si", 0.1053, 0.8716, 0.0444], ["Ge", 0.38, 0.6259, 0.0393], ["Si", 0.6133, 0.3768, 0.0403], ["Ge", 0.8771, 0.1298, 0.0384], ["Si", 0.6116, 0.8722, 0.039], ["Ge", 0.8731, 0.6385, 0.0488], ["Si", 0.032, 0.2381, 0.9993], ["Ge", 0.2248, 0.0193, 0.011], ["Si", 0.9629, 0.7701, 0.9999], ["Ge", 0.259, 0.4721, 0.0027], ["Si", 0.4762, 0.2731, 0.9948], ["Ge", 0.7534, 0.9893, 0.9962], ["Si", 0.5146, 0.7255, 0.9917], ["Ge", 0.7332, 0.53, 0.0064], ["O", 0.4322, 0.3983, 0.7291], ["O", 0.5219, 0.0464, 0.5593], ["O", 0.3528, 0.9178, 0.8882], ["O", 0.6517, 0.6301, 0.4432], ["O", 0.0524, 0.6798, 0.6749], ["O", 0.6405, 0.1288, 0.4349], ["Si", 0.9412, 0.005, 0.5824], ["Si", 0.6795, 0.1698, 0.6698], ["Ti", 0.4357, 0.3663, 0.7832], ["O", 0.9185, 0.5473, 0.7333], ["O", 0.8072, 0.1021, 0.6788], ["O", 0.3119, 0.4206, 0.5784], ["O", 0.1318, 0.6111, 0.4345], ["Ti", 0.9238, 0.7143, 0.7349], ["O", 0.5164, 0.4666, 0.8171], ["O", 0.2906, 0.9377, 0.9727], ["O", 0.1038, 0.2708, 0.6065], ["Si", 0.4736, 0.9793, 0.8734], ["O", 0.7649, 0.9071, 0.8282], ["Si", 0.6442, 0.4123, 0.6206], ["O", 0.5884, 0.9759, 0.9055], ["O", 0.0491, 0.2893, 0.7278], ["Si", 0.1273, 0.1644, 0.7266], ["O", 0.6504, 0.3752, 0.5715], ["O", 0.1323, 0.1021, 0.7719], ["Ti", 0.3596, 0.3059, 0.6895], ["O", 0.4596, 0.798, 0.7635], ["O", 0.8954, 0.9715, 0.9008], ["O", 0.6898, 0.3003, 0.6475], ["O", 0.4484, 0.5527, 0.8867], ["O", 0.2986, 0.1383, 0.5859], ["O", 0.2726, 0.7354, 0.6964], ["O", 0.6083, 0.7043, 0.8173], ["O", 0.0049, 0.3131, 0.9574], ["O", 0.1276, 0.638, 0.593], ["O", 0.3749, 0.7175, 0.8339], ["Si", 0.5188, 0.8905, 0.7308], ["O", 0.6894, 0.5288, 0.8728], ["Si", 0.1495, 0.6376, 0.5441], ["O", 0.5425, 0.2075, 0.957], ["O", 0.7633, 0.5697, 0.5482], ["O", 0.3904, 0.6842, 0.6206], ["Ti", 0.232, 0.9816, 0.5852], ["O", 0.0683, 0.7438, 0.5232], ["Ti", 0.9946, 0.5193, 0.9497], ["O", 0.6476, 0.4378, 0.4912], ["Ti", 0.412, 0.6729, 0.5006], ["O", 0.3694, 0.3663, 0.9822], ["O", 0.45, 0.1243, 0.8713], ["O", 0.9811, 0.4323, 0.4547], ["Ti", 0.2662, 0.2967, 0.6099], ["O", 0.4148, 0.2328, 0.641], ["O", 0.2213, 0.3234, 0.469], ["O", 0.5175, 0.2267, 0.7868], ["O", 0.0002, 0.9527, 0.4685], ["O", 0.8281, 0.76, 0.7773], ["Ti", 0.4573, 0.9453, 0.5219], ["O", 0.9462, 0.9278, 0.6259], ["O", 0.2831, 0.3468, 0.801], ["Si", 0.4852, 0.7816, 0.8116], ["Si", 0.6474, 0.485, 0.5382], ["O", 0.8748, 0.2941, 0.8746], ["Si", 0.1823, 0.4124, 0.8292], ["O", 0.4368, 0.7682, 0.9546], ["O", 0.4693, 0.0024, 0.4697], ["O", 0.7492, 0.7766, 0.8878], ["Si", 0.0207, 0.0524, 0.7985], ["O", 0.0557, 0.9755, 0.8389], ["O", 0.4754, 0.8539, 0.6858], ["Ti", 0.7913, 0.2136, 0.8273], ["Ti", 0.0415, 0.4446, 0.7464], ["O", 0.8421, 0.4864, 0.9704], ["Ti", 0.4642, 0.0886, 0.6103], ["Si", 0.1554, 0.6686, 0.712], ["Ti", 0.0219, 0.2844, 0.8992], ["O", 0.2377, 0.5361, 0.8454], ["O", 0.708, 0.1337, 0.8695], ["O", 0.0635, 0.0695, 0.6947], ["Si", 0.583, 0.1336, 0.7566], ["O", 0.2541, 0.3822, 0.6592], ["O", 0.9136, 0.434, 0.5897], ["Ti", 0.7612, 0.7211, 0.835], ["O", 0.6005, 0.0817, 0.6413], ["Si", 0.3299, 0.6234, 0.8689], ["Ti", 0.9263, 0.9911, 0.6795], ["Ti", 0.0441, 0.7432, 0.6241], ["Ti", 0.7809, 0.9296, 0.772], ["Ti", 0.9444, 0.8416, 0.5045], ["O", 0.4493, 0.5421, 0.467], ["O", 0.9705, 0.4827, 0.8975], ["O", 0.8774, 0.9234, 0.5472], ["O", 0.1227, 0.8967, 0.9136], ["Ti", 0.3489, 0.8067, 0.6529], ["O", 0.1465, 0.3292, 0.8675], ["O", 0.1117, 0.5096, 0.525], ["O", 0.8758, 0.602, 0.8321], ["O", 0.3186, 0.754, 0.4645], ["O", 0.0626, 0.4363, 0.8012], ["O", 0.5217, 0.5606, 0.5471], ["O", 0.6145, 0.1986, 0.7132], ["O", 0.5094, 0.9162, 0.8306], ["O", 0.1569, 0.5014, 0.9632], ["Si", 0.8341, 0.5572, 0.5924], ["O", 0.1826, 0.8526, 0.6236], ["O", 0.9381, 0.1646, 0.8128], ["O", 0.2654, 0.1929, 0.7138], ["O", 0.8285, 0.777, 0.473], ["O", 0.4877, 0.0278, 0.7453], ["O", 0.709, 0.0972, 0.7807], ["O", 0.2602, 0.6869, 0.9057], ["O", 0.0803, 0.7364, 0.7486], ["O", 0.3772, 0.9568, 0.6231], ["O", 0.884, 0.1372, 0.5894], ["O", 0.8868, 0.8481, 0.7017], ["O", 0.0063, 0.2745, 0.5261], ["Ti", 0.4124, 0.5458, 0.5911], ["O", 0.1694, 0.5291, 0.7257], ["O", 0.8661, 0.8722, 0.989], ["Si", 0.5534, 0.4758, 0.865], ["O", 0.1282, 0.1328, 0.9893], ["O", 0.7325, 0.5274, 0.6271], ["Ti", 0.8345, 0.4645, 0.8565], ["O", 0.1299, 0.1238, 0.4352], ["O", 0.9983, 0.6849, 0.9622], ["O", 0.3038, 0.9246, 0.5399], ["O", 0.6256, 0.6317, 0.9832], ["O", 0.8999, 0.6817, 0.6035], ["O", 0.7694, 0.367, 0.8139], ["Ti", 0.2783, 0.8392, 0.9276], ["Si", 0.0386, 0.9877, 0.889], ["O", 0.6651, 0.8924, 0.7348], ["O", 0.0597, 0.1284, 0.9011], ["O", 0.9345, 0.9829, 0.7654], ["Ti", 0.7461, 0.9387, 0.8838], ["O", 0.0809, 0.0179, 0.5686], ["O", 0.5608, 0.3411, 0.8848], ["Ti", 0.9666, 0.281, 0.5799], ["Ti", 0.5727, 0.1875, 0.9], ["Ti", 0.0862, 0.3796, 0.4945], ["O", 0.5134, 0.7925, 0.5168], ["O", 0.5084, 0.4636, 0.6275], ["O", 0.2973, 0.645, 0.5408]]}, "structure_after_r2scan": {"lattice_angstrom": [[11.106, 0.0, 0.0], [0.0, 11.106, 0.0], [0.0, 0.0, 32.724]], "sites_fractional": [["Si", 0.0439, 0.0045, 0.4246], ["Ge", 0.2263, 0.2404, 0.42], ["Si", 0.033, 0.5104, 0.4169], ["Ge", 0.2577, 0.7013, 0.4169], ["Si", 0.5314, 0.0295, 0.4251], ["Ge", 0.7385, 0.2426, 0.4159], ["Si", 0.586, 0.5034, 0.4525], ["Ge", 0.7552, 0.7378, 0.4263], ["Si", 0.1232, 0.3712, 0.3742], ["Ge", 0.3849, 0.1289, 0.3841], ["Si", 0.1403, 0.8626, 0.3818], ["Ge", 0.4095, 0.5876, 0.3766], ["Si", 0.5906, 0.4158, 0.3864], ["Ge", 0.8896, 0.1104, 0.3832], ["Si", 0.6247, 0.8737, 0.3859], ["Ge", 0.8857, 0.6246, 0.3815], ["Si", 0.9978, 0.2432, 0.3378], ["Ge", 0.2528, 0.0022, 0.3403], ["Si", 0.0063, 0.7521, 0.3392], ["Ge", 0.2503, 0.4997, 0.336], ["Si", 0.5034, 0.2579, 0.3419], ["Ge", 0.747, 0.9959, 0.3404], ["Si", 0.5045, 0.7493, 0.3401], ["Ge", 0.745, 0.5026, 0.3413], ["Si", 0.1223, 0.125, 0.297], ["Ge", 0.3778, 0.375, 0.297], ["Si", 0.1223, 0.625, 0.297], ["Ge", 0.3778, 0.875, 0.297], ["Si", 0.6223, 0.125, 0.297], ["Ge", 0.8778, 0.375, 0.297], ["Si", 0.6223, 0.625, 0.297], ["Ge", 0.8778, 0.875, 0.297], ["Si", 0.0027, 0.0, 0.2545], ["Ge", 0.2472, 0.25, 0.2545], ["Si", 0.0027, 0.5, 0.2545], ["Ge", 0.2472, 0.75, 0.2545], ["Si", 0.5027, 0.0, 0.2545], ["Ge", 0.7472, 0.25, 0.2545], ["Si", 0.5027, 0.5, 0.2545], ["Ge", 0.7472, 0.75, 0.2545], ["Si", 0.1223, 0.375, 0.2121], ["Ge", 0.3778, 0.125, 0.2121], ["Si", 0.1223, 0.875, 0.2121], ["Ge", 0.3778, 0.625, 0.2121], ["Si", 0.6223, 0.375, 0.2121], ["Ge", 0.8778, 0.125, 0.2121], ["Si", 0.6223, 0.875, 0.2121], ["Ge", 0.8778, 0.625, 0.2121], ["Si", 0.0027, 0.25, 0.1697], ["Ge", 0.2472, 0.0, 0.1697], ["Si", 0.0027, 0.75, 0.1697], ["Ge", 0.2472, 0.5, 0.1697], ["Si", 0.5027, 0.25, 0.1697], ["Ge", 0.7472, 0.0, 0.1697], ["Si", 0.5027, 0.75, 0.1697], ["Ge", 0.7472, 0.5, 0.1697], ["Si", 0.1223, 0.125, 0.1273], ["Ge", 0.3778, 0.375, 0.1273], ["Si", 0.1223, 0.625, 0.1273], ["Ge", 0.3778, 0.875, 0.1273], ["Si", 0.6223, 0.125, 0.1273], ["Ge", 0.8778, 0.375, 0.1273], ["Si", 0.6223, 0.625, 0.1273], ["Ge", 0.8778, 0.875, 0.1273], ["Si", 0.9975, 0.0015, 0.0853], ["Ge", 0.2522, 0.2451, 0.0869], ["Si", 0.0021, 0.5005, 0.0855], ["Ge", 0.2466, 0.747, 0.0829], ["Si", 0.5015, 0.0013, 0.084], ["Ge", 0.7438, 0.2531, 0.0828], ["Si", 0.4997, 0.5015, 0.0836], ["Ge", 0.7414, 0.7558, 0.0867], ["Si", 0.1238, 0.367, 0.0467], ["Ge", 0.3845, 0.131, 0.0413], ["Si", 0.1073, 0.8689, 0.0438], ["Ge", 0.3782, 0.6233, 0.0379], ["Si", 0.6154, 0.376, 0.0393], ["Ge", 0.8841, 0.1383, 0.0394], ["Si", 0.602, 0.8623, 0.0402], ["Ge", 0.8753, 0.6332, 0.0477], ["Si", 0.0416, 0.2347, 0.9982], ["Ge", 0.227, 0.0137, 0.0106], ["Si", 0.9664, 0.7655, 0.0], ["Ge", 0.2606, 0.4661, 0.0022], ["Si", 0.4794, 0.2722, 0.9943], ["Ge", 0.7718, 0.9664, 0.0161], ["Si", 0.5148, 0.7173, 0.9902], ["Ge", 0.7363, 0.5264, 0.0053], ["O", 0.4369, 0.3848, 0.7277], ["O", 0.5299, 0.0373, 0.5584], ["O", 0.353, 0.9192, 0.8889], ["O", 0.6473, 0.6337, 0.4452], ["O", 0.0583, 0.6624, 0.6748], ["O", 0.6371, 0.1282, 0.4334], ["Si", 0.9494, 0.9928, 0.5825], ["Si", 0.6881, 0.1566, 0.6695], ["Ti", 0.4403, 0.3571, 0.7819], ["O", 0.9241, 0.5321, 0.7338], ["O", 0.8155, 0.0887, 0.6785], ["O", 0.3229, 0.4056, 0.5771], ["O", 0.1354, 0.6041, 0.4335], ["Ti", 0.9258, 0.6996, 0.7357], ["O", 0.5219, 0.4616, 0.814], ["O", 0.2903, 0.9246, 0.9731], ["O", 0.1136, 0.2579, 0.6042], ["Si", 0.4758, 0.9779, 0.8751], ["O", 0.7701, 0.8945, 0.8285], ["Si", 0.6529, 0.3983, 0.6196], ["O", 0.5914, 0.9741, 0.9069], ["O", 0.0552, 0.2752, 0.7284], ["Si", 0.1321, 0.1497, 0.7266], ["O", 0.6596, 0.3645, 0.5703], ["O", 0.1371, 0.0856, 0.7716], ["Ti", 0.364, 0.2904, 0.6888], ["O", 0.4556, 0.7992, 0.7648], ["O", 0.8953, 0.9596, 0.9005], ["O", 0.6987, 0.2847, 0.6457], ["O", 0.4594, 0.5472, 0.8848], ["O", 0.3077, 0.123, 0.5857], ["O", 0.2758, 0.7209, 0.6968], ["O", 0.6091, 0.7016, 0.8154], ["O", 0.0071, 0.306, 0.9562], ["O", 0.1341, 0.6271, 0.5934], ["O", 0.3776, 0.7149, 0.8351], ["Si", 0.5199, 0.8847, 0.7311], ["O", 0.6992, 0.5313, 0.8661], ["Si", 0.1553, 0.6279, 0.5443], ["O", 0.5482, 0.209, 0.956], ["O", 0.7724, 0.5601, 0.5486], ["O", 0.3966, 0.669, 0.6217], ["Ti", 0.2419, 0.9665, 0.5846], ["O", 0.0745, 0.7347, 0.5236], ["Ti", 0.9968, 0.5185, 0.9484], ["O", 0.6545, 0.4347, 0.4907], ["Ti", 0.4149, 0.6672, 0.5006], ["O", 0.3713, 0.3629, 0.9806], ["O", 0.4565, 0.1237, 0.8717], ["O", 0.9834, 0.4288, 0.455], ["Ti", 0.2756, 0.2828, 0.6088], ["O", 0.4209, 0.2169, 0.6411], ["O", 0.2216, 0.3163, 0.4682], ["O", 0.5274, 0.2206, 0.7866], ["O", 0.0056, 0.945, 0.4679], ["O", 0.8277, 0.7464, 0.7767], ["Ti", 0.4623, 0.9382, 0.5206], ["O", 0.9534, 0.9145, 0.6259], ["O", 0.2877, 0.3365, 0.8005], ["Si", 0.4865, 0.7801, 0.8124], ["Si", 0.6558, 0.4774, 0.5381], ["O", 0.8805, 0.287, 0.8734], ["Si", 0.1898, 0.4027, 0.8299], ["O", 0.444, 0.765, 0.9521], ["O", 0.4707, 0.9958, 0.4683], ["O", 0.7426, 0.7672, 0.8883], ["Si", 0.0231, 0.0391, 0.7978], ["O", 0.0548, 0.9626, 0.8384], ["O", 0.4753, 0.8462, 0.6866], ["Ti", 0.7986, 0.2071, 0.8271], ["Ti", 0.0464, 0.4305, 0.7474], ["O", 0.8445, 0.4833, 0.9683], ["Ti", 0.4731, 0.0725, 0.6098], ["Si", 0.1586, 0.6538, 0.7125], ["Ti", 0.0267, 0.2751, 0.8989], ["O", 0.2475, 0.5268, 0.8451], ["O", 0.7135, 0.1261, 0.8689], ["O", 0.0694, 0.055, 0.6944], ["Si", 0.5917, 0.1263, 0.7564], ["O", 0.2606, 0.3686, 0.6581], ["O", 0.9243, 0.4241, 0.5897], ["Ti", 0.7601, 0.7078, 0.8364], ["O", 0.6068, 0.0669, 0.6422], ["Si", 0.337, 0.6162, 0.8691], ["Ti", 0.9322, 0.9753, 0.6798], ["Ti", 0.0506, 0.7309, 0.6247], ["Ti", 0.7825, 0.9163, 0.7724], ["Ti", 0.9507, 0.8331, 0.5038], ["O", 0.4512, 0.5351, 0.4684], ["O", 0.976, 0.4758, 0.896], ["O", 0.8844, 0.913, 0.5472], ["O", 0.1234, 0.8862, 0.913], ["Ti", 0.3522, 0.7925, 0.6532], ["O", 0.1551, 0.3204, 0.8687], ["O", 0.1179, 0.4998, 0.5253], ["O", 0.889, 0.6013, 0.8324], ["O", 0.3206, 0.7457, 0.4649], ["O", 0.0674, 0.4263, 0.8029], ["O", 0.5305, 0.5523, 0.5483], ["O", 0.6276, 0.1901, 0.7132], ["O", 0.515, 0.9125, 0.8327], ["O", 0.1567, 0.4976, 0.9628], ["Si", 0.8425, 0.5454, 0.5928], ["O", 0.191, 0.8403, 0.6247], ["O", 0.9431, 0.1545, 0.8111], ["O", 0.27, 0.1779, 0.7134], ["O", 0.833, 0.7707, 0.4732], ["O", 0.4937, 0.0241, 0.7442], ["O", 0.7147, 0.0849, 0.7808], ["O", 0.267, 0.6771, 0.9063], ["O", 0.0827, 0.7229, 0.7487], ["O", 0.3881, 0.9384, 0.6211], ["O", 0.8936, 0.1257, 0.5896], ["O", 0.8913, 0.8312, 0.7008], ["O", 0.008, 0.2637, 0.5249], ["Ti", 0.4205, 0.5329, 0.5911], ["O", 0.1744, 0.5147, 0.727], ["O", 0.8652, 0.8678, 0.988], ["Si", 0.5633, 0.4728, 0.8614], ["O", 0.1327, 0.1272, 0.9869], ["O", 0.7409, 0.5128, 0.6272], ["Ti", 0.8489, 0.4595, 0.8534], ["O", 0.1298, 0.1173, 0.4343], ["O", 0.9997, 0.6843, 0.9611], ["O", 0.3088, 0.9124, 0.5383], ["O", 0.6295, 0.6289, 0.9818], ["O", 0.9065, 0.6705, 0.6045], ["O", 0.7835, 0.3608, 0.8113], ["Ti", 0.2805, 0.832, 0.9273], ["Si", 0.0385, 0.9764, 0.8885], ["O", 0.6665, 0.8809, 0.735], ["O", 0.059, 0.1179, 0.8997], ["O", 0.9367, 0.9687, 0.7648], ["Ti", 0.7454, 0.9291, 0.8835], ["O", 0.0895, 0.0034, 0.5692], ["O", 0.579, 0.3394, 0.8817], ["Ti", 0.9742, 0.2703, 0.5788], ["Ti", 0.5808, 0.1868, 0.8994], ["Ti", 0.0878, 0.3721, 0.4939], ["O", 0.5187, 0.7866, 0.5167], ["O", 0.5166, 0.4478, 0.6267], ["O", 0.3031, 0.6354, 0.5415]]}, "definitions": "The barrier for holes is the channel's valence edge less the insulator's, and that for electrons is the insulator's conduction edge less the channel's. By our own rule, the glass's valence edge passes over one filled level for every 20 anions, which in oxides usually puts it 0.2 to 0.7 eV under the highest, and with nitrogen can put it further. Its conduction edge passes over up to as many empty levels that are spread over fewer than ten atoms.", "run_times": ["r²SCAN and HSE06 on the channel's crystal in our DFT code (8 atoms): 40 s on 16 vCPUs (AMD EPYC).", "melt, quench and vibrations of the glass with PET-MAD, 6 runs (105 atoms): 3,016 to 3,149 s each on 4 vCPUs (AMD EPYC).", "r²SCAN relaxation of the glass in our DFT code, 6 runs (105 atoms): 225 to 812 s each on 16 vCPUs (AMD EPYC, Intel Xeon).", "levels of the glass in our DFT code, once with HSE06 and twice with dielectric-dependent PBE0, 6 runs (105 atoms): 251 to 456 s each on 16 vCPUs (AMD EPYC, Intel Xeon).", "melt and quench of the insulator on the channel with PET-MAD, 10 runs (230 atoms): 856 to 1,502 s each on 16 vCPUs (AMD EPYC).", "r²SCAN relaxation of the stack in our DFT code, 10 runs (230 atoms): 197 to 857 s each on 16 vCPUs (AMD EPYC, Intel Xeon)."]}